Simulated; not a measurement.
{"formula": "C13H18N2O4S", "space_group": "P-1", "property": "relaxed structure and formation energy", "method": {"name": "r²SCAN+rVV10", "program": "dft", "known_error": "On molecular and organic crystals with hydrogen in our tests, none with a Hubbard U, it put 14 formation energies 0.1 eV per atom below their measured enthalpies, and made volumes 5% too small, on average. Its competing phases and elements may have used any of our builds. Put on one zero, their energies agreed within 0.13 meV per atom in nine of ten, but about one magnetic run in fifty ended in another state."}, "notes": ["The hull is built from a list of measured and predicted phases of these elements, in the same method. Most of those were relaxed by a learned potential and then loosely by DFT, which in a few left the potential's cell as it was.", "The formation energy leaves out zero-point energy, which matters with so much hydrogen.", "The cohesive energy is relative to free atoms, and not to free molecules.", "An organic compound can lie far above the hull and still keep, since its bonds change only over high barriers.", "The groups are judged by their atoms' distances, and leave out bonds to metals.", "A label such as C1 counts that element's sites, in the structure's order.", "The formation energy is relative to graphite, H₂ molecules, O₂ molecules, N₂ molecules and orthorhombic S₈.", "Our list of phases has no other structure of this formula, so none was compared.", "In a crystal of molecules, the gap in r²SCAN+rVV10 was typically 35 to 45% narrower than by G₀W₀ in our tests."], "structure": {"cell": {"a": 7.837, "b": 8.892, "c": 10.092, "alpha": 87.37, "beta": 80.49, "gamma": 75.45}, "sites": [["C", "2i", 0.0445, 0.3277, 0.3674], ["C", "2i", 0.0665, 0.2671, 0.1254], ["C", "2i", 0.0823, 0.5267, 0.1867], ["C", "2i", 0.0972, 0.7705, 0.256], ["C", "2i", 0.1418, 0.8633, 0.3589], ["C", "2i", 0.1326, 0.3563, 0.225], ["C", "2i", 0.2913, 0.9113, 0.9262], ["C", "2i", 0.3365, 0.2993, 0.206], ["C", "2i", 0.3629, 0.1852, 0.6074], ["C", "2i", 0.3741, 0.3388, 0.5892], ["C", "2i", 0.3941, 0.1185, 0.7304], ["C", "2i", 0.412, 0.4151, 0.6934], ["C", "2i", 0.439, 0.3355, 0.8135], ["H", "2i", 0.0614, 0.4341, 0.8133], ["H", "2i", 0.0775, 0.6873, 0.8699], ["H", "2i", 0.0169, 0.9424, 0.4037], ["H", "2i", 0.1005, 0.6366, 0.6265], ["H", "2i", 0.0823, 0.3922, 0.4423], ["H", "2i", 0.0808, 0.2045, 0.3916], ["H", "2i", 0.0909, 0.1441, 0.1519], ["H", "2i", 0.1312, 0.278, 0.0223], ["H", "2i", 0.1522, 0.5471, 0.0874], ["H", "2i", 0.162, 0.9945, 0.9323], ["H", "2i", 0.2049, 0.7926, 0.4366], ["H", "2i", 0.2272, 0.9357, 0.3088], ["H", "2i", 0.2771, 0.7935, 0.944], ["H", "2i", 0.3331, 0.1209, 0.5292], ["H", "2i", 0.3526, 0.3975, 0.4945], ["H", "2i", 0.3742, 0.9394, 0.9933], ["H", "2i", 0.42, 0.5351, 0.6845], ["H", "2i", 0.4683, 0.3919, 0.897], ["O", "2i", 0.0349, 0.8265, 0.1572], ["O", "2i", 0.1292, 0.618, 0.2837], ["O", "2i", 0.2978, 0.8682, 0.6668], ["O", "2i", 0.433, 0.3766, 0.1429], ["N", "2i", 0.3951, 0.1553, 0.261], ["N", "2i", 0.4311, 0.1876, 0.8318], ["S", "2i", 0.3979, 0.9177, 0.7581]], "relaxed_in": "r²SCAN+rVV10", "before_relaxation": {"source": "a measured one from the Crystallography Open Database", "space_group": "P-1", "cell": {"a": 8.206, "b": 8.922, "c": 10.49, "alpha": 86.68, "beta": 81.31, "gamma": 75.04}, "sites": [["C", "2i", 0.0582, 0.3259, 0.3549], ["C", "2i", 0.0848, 0.2678, 0.1209], ["C", "2i", 0.0911, 0.5279, 0.183], ["C", "2i", 0.1003, 0.7707, 0.2562], ["C", "2i", 0.1417, 0.8552, 0.3605], ["C", "2i", 0.143, 0.3568, 0.219], ["C", "2i", 0.3011, 0.9055, 0.9158], ["C", "2i", 0.3377, 0.3022, 0.2047], ["C", "2i", 0.3656, 0.1813, 0.6113], ["C", "2i", 0.371, 0.3356, 0.5941], ["C", "2i", 0.3988, 0.1139, 0.7293], ["C", "2i", 0.4043, 0.4119, 0.693], ["C", "2i", 0.4334, 0.3333, 0.8077], ["H", "2i", 0.0301, 0.4404, 0.8218], ["H", "2i", 0.0362, 0.6954, 0.8774], ["H", "2i", 0.0382, 0.9165, 0.4066], ["H", "2i", 0.0633, 0.6466, 0.6428], ["H", "2i", 0.0883, 0.387, 0.4156], ["H", "2i", 0.0963, 0.2178, 0.3771], ["H", "2i", 0.1132, 0.1591, 0.1427], ["H", "2i", 0.1411, 0.2842, 0.0361], ["H", "2i", 0.1516, 0.5467, 0.0992], ["H", "2i", 0.1882, 0.9727, 0.9218], ["H", "2i", 0.2013, 0.7818, 0.4188], ["H", "2i", 0.2122, 0.9217, 0.3232], ["H", "2i", 0.2943, 0.801, 0.9374], ["H", "2i", 0.3412, 0.1266, 0.5469], ["H", "2i", 0.352, 0.3868, 0.5159], ["H", "2i", 0.3632, 0.9385, 0.9746], ["H", "2i", 0.4073, 0.5155, 0.6829], ["H", "2i", 0.4547, 0.3864, 0.8745], ["O", "2i", 0.0436, 0.8295, 0.1608], ["O", "2i", 0.1315, 0.6173, 0.28], ["O", "2i", 0.3143, 0.8633, 0.6677], ["O", "2i", 0.4284, 0.3808, 0.1466], ["N", "2i", 0.3957, 0.1574, 0.2571], ["N", "2i", 0.4324, 0.1841, 0.8273], ["S", "2i", 0.4067, 0.9131, 0.7569]]}}, "values": {"formation_energy_eV_per_atom": -0.244, "energy_above_hull_meV_per_atom": 219, "cohesive_energy_eV_per_atom": 4.62, "band_gap_eV": 3.62, "gap_is_direct": false, "least_direct_gap_eV": 3.63, "density_g_per_cm3": 1.48, "volume_Å3_per_atom": 8.83, "magnetic_order": "none", "covalent_groups_of_non_metals_per_formula_unit": {"C13H18N2O4S": 1}, "dimensions_of_bonding": 0, "is_polar": false, "nearest_neighbours_Å": {"C–H": 1.08, "C–O": 1.21, "C–N": 1.32, "C–C": 1.38, "O–S": 1.45}, "neighbours": {"C1, C2 and C5": "3 H at 1.09 Å and 1 C at 1.49 to 1.54 Å", "C3": "2 H at 1.09 Å (109° apart), 1 O at 1.45 Å and 1 C at 1.52 Å (O–C–C 110°)", "C4": "2 O at 1.21 and 1.34 Å (122° apart) and 1 C at 1.49 Å", "C6": "4 C (1 at 1.52, 2 at 1.53 and 1 at 1.54 Å)", "C7": "3 H (1 at 1.08 and 2 at 1.09 Å) and 1 S at 1.77 Å", "C8": "1 O at 1.23 Å, 1 N at 1.37 Å and 1 C at 1.53 Å", "C9, C10 and C12": "1 H at 1.08 Å and 2 C at 1.38 to 1.39 Å (C–C–C 116 to 119°)", "C11": "1 N at 1.32 Å, 1 C at 1.38 Å (N–C–C 126°) and 1 S at 1.79 Å", "C13": "1 H at 1.08 Å, 1 N at 1.33 Å and 1 C at 1.39 Å (N–C–C 122°)", "H1, H2, H3, H4, H5, H6, H7, H8, H9, H10, H11, H12, H13, H14, H15, H16, H17 and H18": "1 C at 1.08 to 1.09 Å", "O1 and O4": "1 C at 1.21 to 1.23 Å", "O2": "2 C at 1.34 and 1.45 Å (114° apart)", "O3": "1 S at 1.45 Å", "N1": "1 C at 1.37 Å and 1 S at 1.57 Å (C–N–S 118°)", "N2": "2 C at 1.32 and 1.33 Å (117° apart)", "S": "1 O at 1.45 Å, 1 N at 1.57 Å (O–S–N 117°) and 2 C at 1.77 and 1.79 Å"}, "lowest_mixture_of_other_formulas": [{"formula": "C", "share_of_atoms": 0.329}, {"formula": "H2O", "space_group": "R-3", "share_of_atoms": 0.316, "formation_energy_eV_per_atom": -1.067, "structure_is_from": "the Materials Project"}, {"formula": "(NH4)2S", "space_group": "Fm-3m", "share_of_atoms": 0.289, "formation_energy_eV_per_atom": -0.377, "structure_is_from": "OQMD"}, {"formula": "CH4", "space_group": "I-43m", "share_of_atoms": 0.066, "formation_energy_eV_per_atom": -0.258, "structure_is_from": "the Materials Project"}], "energy_above_that_mixture_meV_per_atom": 219}, "measured": ["Measured at 298 K: a = 8.206 Å, b = 8.922 Å, c = 10.490 Å, α = 86.68°, β = 81.31° and γ = 75.04° (Rit et al., Organic letters, 2012; COD 1508305). The relaxed volume is 8.4% smaller. In the measured cell, the relaxed fractional coordinates put every atom but H within 0.16 Å of its measured place, and every H within 0.33 Å. A measured place of H is often rough, above all where it was found with X-rays, which hardly see H and put it too near the atom that it is bonded to."], "notes_on_the_results": {"notes": ["DFT reaches this structure both by itself and after a learned potential has taken the relaxation's first steps. No distortion of lower symmetry was looked for, except any that an order of spins or orbitals brings, so the crystal may be unstable against one.", "Its volume ends 8% smaller than in the measured structure from which it began. The calculation leaves out thermal and zero-point expansion.", "The strongest bonds, judged by their lengths, form separate C₁₃H₁₈O₄N₂S groups, and the shortest contact between those is H–H at 2.19 Å. Between atoms other than H it is C–O at 3.02 Å.", "No moments survive from a start with parallel spins.", "The band gap is indirect, from the zone-boundary point k = (0, 0, 0.5) to a point near k = (0.01, 0.22, −0.04). The least direct gap lies at Γ. Here k is in the reciprocal axes of the conventional cell."]}, "run_times": {"relaxation_and_ground_state": ["The learned potential PET-MAD, first guess at the structure, which DFT may not use (76 atoms): 53 s on 4 vCPUs (AMD EPYC).", "r²SCAN+rVV10 single point, 2 runs (76 atoms, 18 k-points, spin-polarised): 30 to 32 s each on 16 vCPUs (Intel Xeon).", "r²SCAN+rVV10 relaxation, 4 runs (76 atoms): from 17 s (72 k-points, 2 steps) to 60 s (18 k-points, 15 steps) on 16 vCPUs, summing to 2.7 min.", "r²SCAN+rVV10 single point with band energies, 2 runs (76 atoms, 18 k-points): 12 s (bands at 30 k-points) and 58 s (bands at 65 k-points) on 16 vCPUs.", "Together these used 82 vCPU-minutes."]}}